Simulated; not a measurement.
{"formula": "CoRuAs6", "space_group": "C2/m", "property": "electric field gradients and quadrupole couplings", "method": {"name": "r²SCAN", "program": "dft", "known_error": "In our tests on 74 crystals, 83 quadrupole couplings of various elements lay typically 10% from the measured ones, and within 25% four times in five, though small ones can be far off."}, "notes": ["The gradients are for atoms at rest. Vzz is the tensor's principal value of largest size. A coupling is the size of eQVzz/h, for the isotope's tabulated quadrupole moment Q (Stone, IAEA, INDC(NDS)-0833, 2021). A site's number counts its element's sites in the structure's order.", "The remaining notes are on the crystal's structure and ground state.", "r²SCAN puts the magnetic metals Cr, Fe and Co too low in energy beside many of their compounds, so one that has been made can seem unstable, most of all where that element is among its competing phases."], "caution": "Some of these results are doubtful; see the notes after them.", "structure": {"cell": {"a": 11.767, "b": 8.34, "c": 8.364, "beta": 134.6}, "sites": [["Co", "4e", 0.25, 0.25, 0], ["Ru", "4f", 0.25, 0.25, 0.5], ["As", "4i", 0.1476, 0, 0.2939], ["As", "4i", 0.1597, 0, 0.0085], ["As", "8j", 0.0062, 0.3512, 0.8535], ["As", "8j", 0.1485, 0.1533, 0.6546]], "relaxed_in": "r²SCAN", "starting_structure": "a calculated one from the Alexandria database"}, "values": {"sites": {"Co": {"Vzz_1e21_V_per_m2": 0.67, "asymmetry": 0.73, "isotope": "59Co", "quadrupole_coupling_size_MHz": 6.76, "highest_NQR_line_MHz": 1.37}, "Ru": {"Vzz_1e21_V_per_m2": 7.13, "asymmetry": 0.25, "isotope": "101Ru", "quadrupole_coupling_size_MHz": 79.3, "highest_NQR_line_MHz": 23.5}, "As1": {"Vzz_1e21_V_per_m2": -15.4, "asymmetry": 0.43, "Vzz_axis": "along b", "isotope": "75As", "quadrupole_coupling_size_MHz": 116, "highest_NQR_line_MHz": 59.6}, "As2": {"Vzz_1e21_V_per_m2": -11.5, "asymmetry": 0.78, "Vzz_axis": "along b", "isotope": "75As", "quadrupole_coupling_size_MHz": 86.8, "highest_NQR_line_MHz": 47.7}, "As3": {"Vzz_1e21_V_per_m2": -12.8, "asymmetry": 0.68, "Vzz_axis": "at 35° to its shortest bond (to Co)", "isotope": "75As", "quadrupole_coupling_size_MHz": 96.0, "highest_NQR_line_MHz": 51.5}, "As4": {"Vzz_1e21_V_per_m2": -13.3, "asymmetry": 0.61, "Vzz_axis": "at 38° to its shortest bond (to Co)", "isotope": "75As", "quadrupole_coupling_size_MHz": 99.8, "highest_NQR_line_MHz": 52.9}}}, "ground_state": {"method": "r²SCAN", "program": "dft", "energy_above_hull_meV_per_atom": 64, "magnetic_order": "none"}, "notes_on_the_results": {"notes": ["By Löwdin's projections, As1's p orbital along the axis of Vzz holds 1.22 electrons, and the two across it 1.03 each on average; As3's p orbital along the axis of Vzz holds 1.23 electrons, and the two across it 1.05 each on average; As4's p orbital along the axis of Vzz holds 1.23 electrons, and the two across it 1.05 each on average. These counts move charge from anions to cations, so they compare only between sites with like neighbours, and to about 0.03 electron. In our tests an imbalance of under 0.2 electron followed the gradient poorly.", "At Co and Ru, a coarser mesh of k-points may change the gradient by up to a quarter, or by 0.04 × 10²¹ V/m² where it is small."]}, "run_times": {"this_property": ["r²SCAN single point with electric field gradients, 2 runs (16 atoms): 9 s (288 k-points) and 62 s (9×9×9 k-mesh) on 16 vCPUs.", "r²SCAN single point (16 atoms, 288 k-points): 53 s on 16 vCPUs (Intel Xeon).", "Together these used 33 vCPU-minutes."]}}